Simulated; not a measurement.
{"formula": "Sr2MgGa", "space_group": "Fm-3m", "property": "relaxed structure and formation energy", "method": {"name": "r²SCAN", "program": "dft", "known_error": "On alloys and other crystals with few anions or none in our tests, it missed measured formation enthalpies by 0.05 eV per atom and volumes by 1.5% on average. Its competing phases and elements may have used any of our builds. Put on one zero, their energies agreed within 0.13 meV per atom in nine of ten, but about one magnetic run in fifty ended in another state."}, "notes": ["A learned potential took the relaxation's first steps, and DFT finished it. No distortion of lower symmetry was looked for, except any that an order of spins or orbitals brings, so the crystal may be unstable against one.", "The hull is built from a list of measured and predicted phases of these elements, in the same method. Most of those were relaxed by a learned potential and then loosely by DFT, which in a few left the potential's cell as it was.", "The states at the Fermi level are averaged over about 0.1 eV.", "The formation energy is relative to fcc Sr (ferromagnetic in r²SCAN, unlike the real metal; the moments lower that metal by about 8 meV per Sr atom), hcp Mg and α-Ga."], "structure": {"cell": {"a": 8.019}, "sites": [["Sr", "8c", 0.25, 0.25, 0.25], ["Mg", "4a", 0, 0, 0], ["Ga", "4b", 0.5, 0.5, 0.5]], "relaxed_in": "r²SCAN", "before_relaxation": {"source": "a calculated one from the Alexandria database", "space_group": "Fm-3m", "cell": {"a": 8.039}, "sites": [["Sr", "8c", 0.25, 0.25, 0.25], ["Mg", "4a", 0, 0, 0], ["Ga", "4b", 0.5, 0.5, 0.5]]}}, "values": {"formation_energy_eV_per_atom": -0.208, "energy_above_hull_meV_per_atom": 92, "cohesive_energy_eV_per_atom": 2.24, "band_gap_eV": 0.0, "states_at_fermi_level_per_eV_per_atom": 0.7, "unenhanced_sommerfeld_coefficient_mJ_per_K2_per_mol_of_atoms": 1.65, "density_g_per_cm3": 3.47, "volume_Å3_per_atom": 32.23, "magnetic_order": "none", "dimensions_of_bonding": 3, "is_polar": false, "nearest_neighbours_Å": {"Sr–Ga": 3.47, "Sr–Mg": 3.47}, "neighbours": {"Sr": "4 Ga at 3.47 Å, 4 Mg at 3.47 Å and 6 Sr at 4.01 Å", "Mg": "8 Sr at 3.47 Å [cube]", "Ga": "8 Sr at 3.47 Å [cube]"}, "lowest_mixture_of_other_formulas": [{"formula": "Sr8Ga7", "space_group": "P2_13", "share_of_atoms": 0.536, "formation_energy_eV_per_atom": -0.481, "structure_is_from": "the Materials Project"}, {"formula": "SrMg2", "space_group": "P6_3/mmc", "share_of_atoms": 0.375, "formation_energy_eV_per_atom": -0.111, "structure_is_from": "the Materials Project"}, {"formula": "Sr", "share_of_atoms": 0.089}], "energy_above_that_mixture_meV_per_atom": 92}, "notes_on_the_results": {"notes": ["Another structure of this formula, one from Alexandria in space group P4/mmm, lies 21 meV per atom below the crystal. That structure has a formation energy of −0.229 eV per atom and 32.5 Å³ per atom, and is listed with 4 atoms in its primitive cell. On its own mesh of k-points, that structure's gap is zero in r²SCAN.", "The relaxed crystal is itself among the listed phases, one built by analogy with a form of Sr₂MgTl.", "No lower state came from starting with parallel or opposed spins."]}, "run_times": {"relaxation_and_ground_state": ["The learned potential PET-MAD, first guess at the structure, which DFT may not use (4 atoms): 14 s on 4 vCPUs (AMD EPYC).", "r²SCAN single point, 6 runs: from 3 s (4 atoms, 6×6×6 k-mesh, light settings) to 9 s (4 atoms, 6×6×6 k-mesh, spin-polarised, light settings) on 4 vCPUs, summing to 37 s.", "r²SCAN relaxation, 2 runs (4 atoms, 4 steps): 5 s (7×7×7 k-mesh) and 10 s (12×12×12 k-mesh) on 4 vCPUs (AMD EPYC).", "r²SCAN single point with band energies (4 atoms, 7×7×7 k-mesh, bands at 72 k-points): 5 s on 4 vCPUs (AMD EPYC).", "Together these used 4.7 vCPU-minutes."]}}